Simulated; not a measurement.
{"formula": "NaCrSi2O6", "space_group": "C2/c", "property": "relaxed structure and ground state", "method": {"name": "r²SCAN+D3", "program": "dft", "in_general": "The crystal is relaxed with density functional theory in a plane-wave PAW code, using r²SCAN+D3, with spin. That is r²SCAN, a meta-GGA functional, with the D3(BJ) correction for dispersion forces. DFT starts from a learned potential's guess (PET-MAD or PET-OMat) where that lies near the starting structure, and from the starting structure too where the guess goes far. A few collinear magnetic orders are tried wherever a moment survives, and the relaxation keeps the starting symmetry unless such an order lowers it. All this is at 0 K, for perfectly ordered crystals, without zero-point energy, spin–orbit coupling or a Hubbard U. D3 adds an attraction between pairs of atoms, whose strength goes by their elements and their numbers of neighbours. It is used with Becke–Johnson damping and without its three-body term. D4 has one, but its pair terms differ too, since they depend on charges and have other fitted numbers. In the binding between layers, chains or molecules, that difference outweighed the triples in about half of 38 crystals that we compared. For some elements the pairs' strength can change abruptly with the number of neighbours, which put steps of up to 75 meV per atom in the energies of their measured crystals as we scaled the cells. Such steps turned up with Cr, Mn, Fe, Co, Ni, Ge, Mo, Tc, Ru, Pd, In, Sn, W, Re, Tl and Pb, though seldom with some of them."}, "notes": ["The dispersion term of r²SCAN+D3 can change abruptly with an atom's number of neighbours. As we scaled measured crystals' cells, this put steps of up to 53 meV per atom in the energies of some with Cr. We didn't check this crystal or its elements' references for such a step. One could make its cell and energy wrong."], "caution": "Some of these results are doubtful; see the notes after them.", "structure": {"cell": {"a": 9.551, "b": 8.674, "c": 5.258, "beta": 107.56}, "sites": [["Na", "4e", 0, 0.1999, 0.25], ["Cr", "4e", 0, 0.592, 0.25], ["Si", "8f", 0.207, 0.0919, 0.765], ["O", "8f", 0.1138, 0.4196, 0.1375], ["O", "8f", 0.1395, 0.26, 0.693], ["O", "8f", 0.1458, 0.011, 0.9911]], "relaxed_in": "r²SCAN+D3", "starting_structure": "a measured one from the Crystallography Open Database", "before_relaxation": {"space_group": "C2/c", "cell": {"a": 9.572, "b": 8.709, "c": 5.268, "beta": 107.5}, "sites": [["Na", "4e", 0, 0.2001, 0.25], ["Cr", "4e", 0, 0.5923, 0.25], ["Si", "8f", 0.2074, 0.0918, 0.7657], ["O", "8f", 0.1137, 0.4216, 0.1366], ["O", "8f", 0.1395, 0.2589, 0.6967], ["O", "8f", 0.1471, 0.0095, 0.9908]]}}, "values": {"volume_Å3_per_atom": 10.38, "density_g_per_cm3": 3.63, "formation_energy_eV_per_atom": -2.81, "band_gap_eV": 2.95, "least_direct_gap_eV": 3.01, "magnetic_order": "ferromagnetic", "net_spin_moment_μB_per_formula_unit": 3.0, "largest_atomic_spin_moment_μB": 2.4}, "measured": ["Measured at an unlisted temperature: a = 9.572 Å, b = 8.709 Å, c = 5.268 Å and β = 107.50° (Origlieri et al., American Mineralogist 88, 1025, 2003; COD 9003044). The relaxed volume is 0.8% smaller. In the measured cell, the relaxed fractional coordinates put every atom within 0.03 Å of its measured place."], "notes_on_the_results": {"notes": ["Relaxed NaCrSi₂O₆: space group C2/c, 20 atoms in the primitive cell, 10.38 Å³ per atom, 3.63 g/cm³", "Neighbours: Na has 8 O (6 at 2.36 to 2.41 and 2 at 2.76 Å). Cr has 6 O (2 at 1.94, 2 at 2.00 and 2 at 2.04 Å) [CrO₆ octahedron, angles 81 to 97°]. Si has 4 O (1 at 1.59, 2 at 1.63 and 1 at 1.64 Å) [SiO₄ tetrahedron, angles 106 to 116°]. O1 has 1 Si at 1.63 Å, 2 Cr at 2.00 and 2.04 Å and 1 Na at 2.36 Å. O2 has 1 Si at 1.59 Å, 1 Cr at 1.94 Å (Si–O–Cr 145°) and 1 Na at 2.37 Å. O3 has 2 Si at 1.63 and 1.64 Å (139° apart) and 2 Na at 2.41 and 2.76 Å. The shortest Na–Si distance is 2.98 Å, Si–Si 3.07 Å, Cr–Cr 3.08 Å, Cr–Si 3.17 Å and Na–Cr 3.19 Å.", "Formation energy: −2.810 eV per atom, from bcc Na (space group Im-3m), antiferromagnetic bcc Cr (space group Im-3m), Si (space group Fd-3m) and O₂ molecules.", "Magnetism: undecided, since the lowest states are too close to rank with confidence. One has opposed spins and no net moment, and the results here are for another, which is ferromagnetic, with a net moment of 3.00 μB per formula unit (μ₀M = 0.337 T). The moments within atomic spheres, whose radii are about 0.4 of each atom's shortest bond and so grow with it, are Cr 2.40 μB.", "This is the lowest state found from 11 collinear starts. On the structure relaxed from parallel spins, rougher runs with fewer k-points give the states these energies in meV per Cr, by the share of Cr–Cr pairs that are opposed: parallel, 0; none at 3.08 Å and half at 5.45 Å, +0.3; half at 3.08 Å and half at 5.45 Å, +0.4; none at 3.08 Å and all at 5.45 Å, +0.6; all at 3.08 Å and all at 5.45 Å, +0.9. With the full k-points, and relaxed only where that promised a gain, the best other state lies 0.3 meV per Cr higher. The gap depends on the order: in r²SCAN+D3 and on the same k-points, the other state, with opposed spins and no net moment, has a gap that is 0.12 eV wider. In the rougher runs, an opposed order at +1.3 meV per Cr has a gap in r²SCAN+D3 that is 0.31 eV wider than parallel spins'. The list leaves out further states, from +0.7 up.", "Band gap (r²SCAN+D3): 2.95 eV, indirect, from the zone-boundary point k = (0.5, 0.5, 0) to a point near k = (0, 0, 0.43). Both edges belong to the majority spin. The least direct gap within one spin is 3.01 eV, at a point near k = (0.01, 0.04, −0.39). Here k is in the reciprocal axes of the conventional cell."]}, "run_times": {"this_calculation": ["r²SCAN+D3 single point, 6 runs (20 atoms): from 5 s (32 k-points, light settings) to 20 s (32 k-points, spin-polarised, light settings) on 4 vCPUs, summing to 95 s.", "r²SCAN+D3 single point, 12 runs (spin-polarised): from 5 s (40 atoms, 16 k-points, light settings) to 43 s (40 atoms, 112 k-points) on 16 vCPUs, summing to 2.7 min.", "r²SCAN+D3 relaxation, 2 runs (20 atoms, spin-polarised): 7 s (45 k-points, 6 steps) and 47 s (224 k-points, 5 steps) on 16 vCPUs.", "r²SCAN+D3 single point with band energies, 2 runs (20 atoms, 224 k-points, spin-polarised): 13 s (bands at 57 k-points) and 21 s (bands at 107 k-points) on 16 vCPUs (AMD EPYC).", "s-dftd3, D3 dispersion energies at several volumes (20 atoms): 1 s on 4 vCPUs (AMD EPYC).", "Together these used 74 vCPU-minutes."]}}